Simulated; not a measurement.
{"formula": "Cs2CeCu3F12", "space_group": "R-3m", "property": "electric field gradients and quadrupole couplings", "method": {"name": "r²SCAN+U (U = 3 eV on Cu)", "program": "dft", "known_error": "In our tests on 74 crystals, none a known magnet or with a U, 83 quadrupole couplings lay typically 10% from the measured ones, but small ones can be far off, and in four salts with nearly degenerate d orbitals Fe's Mössbauer splittings were mostly 1.6 to 3 times too large."}, "notes": ["The gradients are for atoms at rest. Vzz is the tensor's principal value of largest size. A coupling is the size of eQVzz/h, for the isotope's tabulated quadrupole moment Q (Stone, IAEA, INDC(NDS)-0833, 2021). A site's number counts its element's sites in the structure's order.", "Spin–orbit coupling is left out, which can move the gradients at and beside Ce. In our tests it moved some heavy elements' by next to nothing, and Bi's in Bi₂Se₃ by over half.", "The remaining notes are on the crystal's structure and ground state.", "A non-collinear magnetic order, of which none was calculated, may be lower.", "In our tests on five chlorides and bromides, the gap in r²SCAN with a U was up to 1.5 eV too narrow. We have tested no fluoride, whose gap may be several eV too narrow.", "r²SCAN+U can choose the wrong magnetic order, or give one to a crystal that really has none."], "caution": "The crystal's structure or ground state is in some doubt; see the notes after the results.", "values": {"sites": {"Cs": {"Vzz_1e21_V_per_m2": -0.88, "asymmetry": 0.32, "isotope": "133Cs", "quadrupole_coupling_size_MHz": 0.073, "highest_NQR_line_MHz": 0.015}, "Ce": {"Vzz_1e21_V_per_m2": null}, "Cu": {"Vzz_1e21_V_per_m2": -22.9, "asymmetry": 0.13, "Vzz_axis": "along c", "isotope": "63Cu", "quadrupole_coupling_size_MHz": 122, "highest_NQR_line_MHz": 61.1}, "F1": {"Vzz_1e21_V_per_m2": 12.3, "asymmetry": 0.19}, "F2": {"Vzz_1e21_V_per_m2": 2.77, "asymmetry": 0.52}}}, "structure": {"cell": {"a": 7.245, "c": 20.397}, "sites": [["Cs", "6c", 0, 0, 0.3988], ["Ce", "3a", 0, 0, 0], ["Cu", "9d", 0.5, 0, 0.5], ["F", "18h", 0.1291, 0.8709, 0.1709], ["F", "18h", 0.1486, 0.8514, 0.9456]], "relaxed_in": "r²SCAN+U (U = 3 eV on Cu)", "starting_structure": "a calculated one from the Alexandria database"}, "ground_state": {"method": "r²SCAN+U", "program": "dft", "energy_above_hull_meV_per_atom": 20, "magnetic_order": "ferrimagnetic"}, "notes_on_the_results": {"notes": ["In 10²¹ V/m², Vzz comes out as +18.7 (asymmetry 0.02) at Ce. That isn't given as a value, since the f shell may be partly filled, and this calculation can't be relied on for which of its orbitals are filled.", "Among the atoms of Cu, Vzz lies along 3 different directions.", "By Löwdin's projections, Cu's d orbitals hold 9.14 electrons, and dxy + dx²−y² − (dxz + dyz)/2 − dz² is −0.78, with z along the axis of Vzz. These counts move charge from anions to cations, so they compare only between sites with like neighbours, and to about 0.03 electron. A positive imbalance makes Vzz more positive, but uneven p orbitals, which aren't counted, often outweigh it.", "The gradients are those of the magnetic state, whose order, uneven filling of the orbitals or slight distortion can give a site a gradient or an asymmetry that the structure's symmetry forbids. Where it makes a site's atoms differ, the largest is given. Vzz runs from +11.4 to +12.3 at F1. An NQR line leaves out the hyperfine field of that order, which would split it.", "The remaining notes are on the crystal's structure and ground state.", "In its magnetic order, a distortion shifts atoms by up to 0.02 Å, which is averaged out in the structure that is given.", "The electrons with a U may settle in several states, and this is the lowest that a search found in this cell."]}, "run_times": {"this_property": ["r²SCAN+U single point with electric field gradients (18 atoms, 128 k-points, spin-polarised): 46 s on 16 vCPUs (Intel Xeon).", "r²SCAN+U single point (18 atoms, 128 k-points, spin-polarised): 92 s on 16 vCPUs (Intel Xeon).", "Together these used 37 vCPU-minutes."]}}